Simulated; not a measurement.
{"formula": "VIrPd2", "space_group": "Ama2", "property": "magnetic ground state among collinear orders", "method": {"name": "r²SCAN", "program": "dft", "known_error": "On metals of V to Ni other than oxides and halides in our tests, it told rightly whether a magnet has a net moment or is an antiferromagnet in 82 of 96, made strong magnets' net moments 14% too large on average, and gave moments to 13 of 22 that have no magnetic order. Its competing phases and elements may have used any of our builds. Put on one zero, their energies agreed within 0.13 meV per atom in nine of ten, but about one magnetic run in fifty ended in another state."}, "notes": ["The moments are spins alone, and a site's is that within a sphere whose radius is about 0.4 of its atom's shortest bond.", "The values with spin–orbit coupling rest on a further run, with no atom moved and the spins started along c. All the others leave it out.", "Plain r²SCAN's moments in the antiferromagnetic metals that we tested were about right where the measured ones are large, but 1 to 2 μB too high where those are about 2 μB or less. Plain r²SCAN also gives moments, small or large, to many metals that have no magnetic order."], "caution": "Some of these results are doubtful; see the notes after them.", "values": {"magnetic_order": "antiferromagnetic", "kind_of_order_is_decided_in_this_method": false, "net_moment_μB_per_formula_unit": 0.0, "site_moments_μB": {"V": [0.95, -0.95], "Ir": [0.07, -0.07]}, "with_spin_orbit": {"sizes_of_spin_moments_μB": {"V": 0.94}}, "without_it_on_the_same_k_points": {"sizes_of_spin_moments_μB": {"V": 0.94}}, "list_of_orders": [{"order": "the ground state's order (spins opposed in half of the V–V pairs at 3.72 Å, half at 3.90 Å and none at 5.45 Å)", "energy_meV_per_magnetic_atom": -0.1}, {"order": "parallel spins (0.6 μB on V and 0.3 μB on Ir)", "energy_meV_per_magnetic_atom": 0}, {"order": "spins opposed in all of the V–V pairs at 3.72 Å, all at 3.90 Å and none at 5.45 Å (0.7 μB on V)", "energy_meV_per_magnetic_atom": 4.9}]}, "structure": {"cell": {"a": 4.377, "b": 9.403, "c": 5.509}, "sites": [["V", "4b", 0.25, 0.1608, 0], ["Ir", "4b", 0.25, 0.4184, 0.2565], ["Pd", "4b", 0.25, 0.1677, 0.5063], ["Pd", "4b", 0.25, 0.4129, 0.7515]], "relaxed_in": "r²SCAN", "starting_structure": "a calculated one from the Open Quantum Materials Database"}, "ground_state": {"method": "r²SCAN", "program": "dft", "energy_above_hull_meV_per_atom": 86}, "notes_on_the_results": {"notes": ["By their coarse meshes of k-points, the list's energies can be several meV off.", "The magnetic order is undecided, since the lowest states are too close to rank with confidence. The values are for one of them. Spins are opposed in half of the V–V pairs at 3.73 Å and in half at 3.90 Å. The spins form (100) layers 2.2 Å apart, two up and two down.", "This is the lowest state found from 16 collinear starts. The list's distances and energies, per V, are from rougher runs with fewer k-points, on the structure relaxed from parallel spins. With the two compared states relaxed and with the full k-points, this state lies 2.9 meV per V below parallel spins. The list leaves out further states, from +7.8 up."]}}